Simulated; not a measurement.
{"formula": "Mg2RhGe2", "space_group": "C2/m", "property": "orbital make-up of the electronic states", "method": {"name": "r²SCAN, with Löwdin's projections of the states", "program": "our DFT code", "known_error": "In our tests on 61 crystals, our DFT code and VASP agreed within 0.05 eV on a centre and 1 point on a share nine times in ten, but another choice of orbitals often changes a share by 10 to 60% of itself, and typically moves a centre by 0.1 eV, or by 0.3 for an early metal's d and 0.7 for a metal's p."}, "notes": ["Our DFT code projects the states on free atoms' orbitals, made orthogonal by Löwdin's method, and our own script averages over energy, so counts and shares are approximate.", "A shell's centre is the mean energy of the middle 80% of its filled states, over all its element's atoms, and its marks are the means around their 10% and 90% points. Its count includes its share of the bonds, so a formally empty shell has one too.", "Energies are from the Fermi level, and states are counted down to −12 eV, or −17 for Ge 4s and Ge 4p. A shell may have gaps between its marks, so its centre is a mean and needn't be a level. Weight in a distant band can pull a mark far out, and the centre too.", "Densities of states are of both spins, and are converged to about 5%, except beside narrow peaks and in dips. Those at the Fermi level are averaged over about 0.1 eV, so beside a steep edge they take in its tail.", "The rest of the states lies in shells that aren't named, such as most elements' outer s, or in no orbital, as between the atoms. Most metals' empty p shells aren't projected on, so their neighbours' counts and shares take in part of that weight."], "structure": {"cell": {"a": 9.78, "b": 4.095, "c": 9.847, "beta": 115.77}, "sites": [["Mg", "4i", 0.001, 0, 0.1767], ["Mg", "4i", 0.1899, 0, 0.6155], ["Rh", "4i", 0.2807, 0, 0.1572], ["Ge", "4i", 0.3561, 0, 0.9437], ["Ge", "4i", 0.474, 0, 0.6138]], "relaxed_in": "r²SCAN", "starting_structure": "a calculated one from the Alexandria database"}, "values": {"filled_shells": {"Rh 4d": {"electrons_per_atom": 8.6, "centre_eV": -2.88, "lower_mark_eV": -4.9, "upper_mark_eV": -1.2}, "Ge 4s": {"electrons_per_atom": 1.6, "centre_eV": -8.96, "lower_mark_eV": -11.0, "upper_mark_eV": -3.5}, "Ge 4p": {"electrons_per_atom": 3.4, "centre_eV": -3.39, "lower_mark_eV": -6.6, "upper_mark_eV": -0.8}}, "states_at_the_fermi_level_per_eV_per_atom": 0.26, "mean_states_per_eV_per_atom_in_ranges_from_the_fermi_level": {"−1.5 to 0 eV": 0.44, "−0.3 to 0 eV": 0.3, "0 to 0.3 eV": 0.28, "0 to 1.5 eV": 0.27}, "shares_at_the_fermi_level_percent": {"Ge 4p": 53, "Rh 4d": 25, "Ge 4s": 4, "the rest": 18}, "states_at_the_fermi_level_per_eV_per_atom_of_its_element": {"Rh 4d": 0.33, "Ge 4s": 0.027, "Ge 4p": 0.35}}, "ground_state": {"method": "r²SCAN", "program": "our DFT code", "energy_above_hull_meV_per_atom": 36, "magnetic_order": "none"}, "notes_on_the_results": {"notes": ["Within 1.5 eV of the Fermi level the density of states, per eV and atom and averaged over about 0.1 eV, is highest (0.61) at −1.40 eV. Within 1.5 eV of the Fermi level it is lowest (0.23) at the upper end of that range."]}, "run_times": {"this_property": ["Our DFT code, r²SCAN single point with density of states (10 atoms, 10×10×10 k-mesh, 18×18×18 k-mesh for the density of states): 85 s on 16 vCPUs (AMD EPYC)."]}}